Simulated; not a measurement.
{"formula": "Y6Zn2Ga", "space_group": "Immm", "property": "orbital make-up of the electronic states", "method": {"name": "r²SCAN, with Löwdin's projections of the states", "program": "our DFT code", "known_error": "In our tests on 61 crystals, our DFT code and VASP agreed within 0.05 eV on a centre and 1 point on a share nine times in ten, but another choice of orbitals often changes a share by 10 to 60% of itself, and typically moves a centre by 0.1 eV, or by 0.3 for an early metal's d and 0.7 for a metal's p."}, "notes": ["Our DFT code projects the states on free atoms' orbitals, made orthogonal by Löwdin's method, and our own script averages over energy, so counts and shares are approximate.", "A shell's centre is the mean energy of the middle 80% of its filled states, over all its element's atoms, and its marks are the means around their 10% and 90% points. Its count includes its share of the bonds, so a formally empty shell has one too.", "In our tests against measurement (in arXiv:1505.05245 and arXiv:2007.11150), r²SCAN put the d states of Zn and Cd 1.6 to 3.2 eV too high.", "Energies are from the Fermi level, and states are counted down to −17 eV. A shell may have gaps between its marks, so its centre is a mean and needn't be a level. Weight in a distant band can pull a mark far out, and the centre too.", "Densities of states are of both spins, and are converged to about 5%, except beside narrow peaks and in dips. Those at the Fermi level are averaged over about 0.1 eV, so beside a steep edge they take in its tail.", "The rest of the states lies in shells that aren't named, such as most elements' outer s, or in no orbital, as between the atoms. Most metals' empty p shells aren't projected on, so their neighbours' counts and shares take in part of that weight.", "The d shell of Y is wide enough to take in part of the neighbours' states, so its weight in the filled states and at the Fermi level can be too high."], "structure": {"cell": {"a": 9.744, "b": 9.809, "c": 10.04}, "sites": [["Y", "8l", 0, 0.21, 0.1783], ["Y", "8m", 0.3041, 0, 0.2413], ["Y", "8n", 0.3226, 0.2681, 0], ["Zn", "4e", 0.1385, 0, 0], ["Zn", "4i", 0, 0, 0.3763], ["Ga", "2b", 0, 0.5, 0.5], ["Ga", "2d", 0.5, 0, 0.5]], "relaxed_in": "r²SCAN", "starting_structure": "a calculated one from the Alexandria database"}, "values": {"filled_shells": {"Y 4d": {"electrons_per_atom": 2.1, "centre_eV": -1.22, "lower_mark_eV": -3.9, "upper_mark_eV": -0.2}, "Zn 3d": {"electrons_per_atom": 9.9, "centre_eV": -7.18, "lower_mark_eV": -7.5, "upper_mark_eV": -7.0}, "Ga 4s": {"electrons_per_atom": 1.3, "centre_eV": -6.14, "lower_mark_eV": -6.8, "upper_mark_eV": -4.1}, "Ga 4p": {"electrons_per_atom": 2.7, "centre_eV": -1.66, "lower_mark_eV": -3.1, "upper_mark_eV": -0.6}}, "states_at_the_fermi_level_per_eV_per_atom": 0.77, "mean_states_per_eV_per_atom_in_ranges_from_the_fermi_level": {"−1.5 to 0 eV": 0.93, "−0.3 to 0 eV": 0.99, "0 to 0.3 eV": 0.77, "0 to 1.5 eV": 1.09}, "shares_at_the_fermi_level_percent": {"Y 4d": 77, "Ga 4p": 4, "the rest": 18}, "states_at_the_fermi_level_per_eV_per_atom_of_its_element": {"Y 4d": 0.89, "Zn 3d": 0.015, "Ga 4s": 0.029, "Ga 4p": 0.28}}, "ground_state": {"method": "r²SCAN", "program": "our DFT code", "energy_above_hull_meV_per_atom": 51, "magnetic_order": "none"}, "notes_on_the_results": {"notes": ["Within 1.5 eV of the Fermi level the density of states, per eV and atom and averaged over about 0.1 eV, is highest (1.38) at +1.30 eV. Within 1.5 eV of the Fermi level it is lowest (0.60) at the lower end of that range."]}, "run_times": {"this_property": ["Our DFT code, r²SCAN single point with density of states (18 atoms, 5×5×5 k-mesh, 10×10×10 k-mesh for the density of states): 59 s on 16 vCPUs (AMD EPYC)."]}}